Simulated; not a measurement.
{"formula": "Ni2Cu8Au", "space_group": "C2/m", "property": "pair of antisites", "of": {"defect": "Cu and Ni on each other's sites", "charge": 0}, "method": {"name": "r²SCAN supercell, relaxed in a fixed cell", "program": "dft", "known_error": "It wasn't checked against measurement; in our tests larger cells changed it by up to 0.52 eV, and may change it by more where the two atoms aren't neighbours or leave their sites."}, "notes": ["Two nearby atoms of unlike elements, from among Au, Cu and Ni, were exchanged in a supercell of 99 atoms that repeats every 10.8 Å, and all atoms were relaxed in the fixed cell.", "An element's sites are numbered in the order in which the structure lists them.", "The values leave out spin–orbit coupling."], "structure": {"cell": {"a": 13.078, "b": 3.604, "c": 5.709, "beta": 105.06}, "sites": [["Ni", "4i", 0.2712, 0, 0.3659], ["Cu", "4i", 0.0957, 0, 0.4654], ["Cu", "4i", 0.1864, 0, 0.9101], ["Cu", "4i", 0.3572, 0, 0.8042], ["Cu", "4i", 0.4498, 0, 0.2826], ["Au", "2a", 0, 0, 0]], "relaxed_in": "r²SCAN", "starting_structure": "a calculated one from the Alexandria database"}, "values": {"energy_to_exchange_two_nearby_atoms_eV": -0.03}, "ground_state": {"method": "r²SCAN", "program": "dft", "energy_above_hull_meV_per_atom": 32, "magnetic_order": "none"}, "notes_on_the_results": {"notes": ["The cheapest pair is Cu3–Ni (2.48 Å), whose exchange takes −0.03 eV. Since that is below zero, the crystal is lower with some atoms exchanged than in this order.", "The mean distance to the atoms that were nearest to each site goes from 2.57 to 2.56 Å with Ni on Cu3's site (2 Ni, 8 Cu and 2 Au, which end at 2.45 to 2.68 Å) and from 2.51 to 2.52 Å with Cu on Ni's site (3 Ni and 9 Cu).", "A learned potential (PET-OMat) gave DFT its first guesses, and found no other low minimum by pushing the atoms around this pair, leaving aside any in which it goes back. Also relaxed: Cu3–Ni (2.46 Å), at the same energy; Cu1–Ni (2.50 Å), 0.01 eV higher; Cu1–Ni (2.52 Å), 0.02 eV higher; Cu2–Ni (2.55 Å), 0.02 eV higher; Cu4–Ni (2.50 Å), 0.08 eV higher; Au–Cu1 (2.63 Å), 0.12 eV higher; Au–Cu2 (2.62 Å), 0.15 eV higher; Au–Cu4 (2.61 Å), 0.21 eV higher; Au–Cu3 (2.63 Å), 0.23 eV higher; Au–Ni (3.62 Å), 0.28 eV higher. Part of that comparison is only on the relaxation's coarser k-points."]}, "run_times": {"this_property": ["The learned potential PET-OMat, relaxations of a supercell with an antisite pair (99 atoms, 11 defect positions): 49 s on 16 vCPUs (AMD EPYC).", "r²SCAN relaxation in a fixed cell, 12 runs (99 atoms, 16 k-points): from 82 s (3 steps) to 3.7 min (4 steps) on 16 vCPUs, summing to 31 min.", "r²SCAN single point, 31 runs: from 2.4 min (11 atoms, 1,080 k-points) to 19 min (99 atoms, 16 k-points, spin-polarised) on 16 vCPUs, summing to 3.9 h.", "r²SCAN single point (11 atoms, 144 k-points): 19 s on 4 vCPUs (Intel Xeon).", "Together these used 71 vCPU-hours.", "Its runs, timed or not, include those on the perfect crystal."]}}